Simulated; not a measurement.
{"formula": "Bi2GeO5", "space_group": "C2/c", "property": "Seebeck coefficient against doping and temperature", "of": {"carriers": "electrons"}, "method": {"name": "Boltzmann equation at a constant relaxation time, on HSE06's bands with spin–orbit coupling, as our own script fitted them to its levels and r²SCAN's", "program": "The DFT code and BoltzTraP2 26.3.1", "known_error": "In our only tests with gaps over 1 eV in r²SCAN, on three oxides and TiCoSb, whose gaps reach 2.2 eV, it fell short of all 14 measured coefficients, typically by a third. Our checks add no k-points between the lines that a note describes, so a value can occasionally be off by several times what they show, above all where many bands cross near an edge, as in a supercell."}, "notes": ["Each mass is that of one parabolic band with as many electrons and the same conductivity or Seebeck coefficient.", "The values without an axis are for grains of all orientations side by side. In so low a symmetry the axes are the conductivity's principal ones, which are found anew at each doping and temperature.", "While one sign of carrier conducts, the coefficient depends on how the relaxation time changes with energy, and not on its length. The second set of values has scattering in proportion to the density of states, which in doped crystals missed measurements by more, nearly always falling short, and sometimes had the wrong sign.", "The highest power factor is sought among the dopings of 10¹⁷ to 10²¹ per cm³ that give the coefficient the carriers' own sign, and leave the Fermi level within 0.5 eV of the gap.", "Doping only moves the Fermi level in the static crystal's bands, which is crude at 10²¹ per cm³. Phonon drag and polarons are left out, and whether the crystal can be so doped or so heated isn't calculated.", "The remaining notes are on the crystal's structure and ground state.", "With spin–orbit coupling a gap in r²SCAN is usually too narrow, so it needn't be nearer the real one than the gap without."], "caution": "The crystal's structure or ground state is in some doubt; see the notes after the results.", "values": {"net_doping_per_cm3": [1e+18, 1e+19, 1e+20, 1e+21], "seebeck_coefficient_microvolt_per_K": {"300 K": [-560, -363, -180, -33], "600 K": [-644, -446, -251, -69], "900 K": [-685, -487, -290, -99]}, "seebeck_coefficient_with_scattering_by_density_of_states_microvolt_per_K": {"300 K": [-493, -296, -116, -14], "600 K": [-587, -389, -197, -35], "900 K": [-638, -440, -244, -61]}, "seebeck_coefficient_by_axis_microvolt_per_K": {"best conducting": {"300 K": [-569, -372, -189, -41], "600 K": [-652, -454, -258, -70], "900 K": [-688, -490, -292, -96]}, "second": {"300 K": [-557, -360, -174, -1], "600 K": [-626, -428, -231, -48], "900 K": [-664, -466, -268, -88]}, "third": {"300 K": [-545, -348, -168, -56], "600 K": [-654, -457, -265, -94], "900 K": [-709, -511, -315, -121]}}, "conductivity_over_relaxation_time_1e18_per_ohm_m_s": {"300 K": [0.024, 0.24, 2.2, 13], "600 K": [0.017, 0.17, 1.6, 11], "900 K": [0.013, 0.13, 1.2, 8.7]}, "conductivity_over_relaxation_time_by_axis_1e18_per_ohm_m_s": {"best conducting": {"300 K": [0.034, 0.34, 3.2, 21], "600 K": [0.026, 0.26, 2.5, 17], "900 K": [0.019, 0.19, 1.9, 14]}, "second": {"300 K": [0.026, 0.26, 2.4, 10], "600 K": [0.017, 0.17, 1.6, 8.4], "900 K": [0.011, 0.11, 1.1, 6.8]}, "third": {"300 K": [0.013, 0.13, 1.1, 7.2], "600 K": [0.0092, 0.092, 0.87, 6.5], "900 K": [0.0073, 0.073, 0.71, 5.7]}}, "fermi_level_above_the_conduction_band_bottom_eV": {"300 K": [-0.1, -0.04, 0.03, 0.16], "600 K": [-0.27, -0.16, -0.03, 0.14], "900 K": [-0.47, -0.29, -0.11, 0.12]}, "conductivity_mass_in_electron_masses": {"300 K": [1.2, 1.2, 1.3, 2.2], "600 K": [1.6, 1.6, 1.7, 2.6], "900 K": [2.2, 2.2, 2.3, 3.2]}, "seebeck_mass_in_electron_masses": {"300 K": [1.7, 1.7, 1.7, 1.1], "600 K": [1.6, 1.6, 1.6, 1.2], "900 K": [1.5, 1.5, 1.4, 1.2]}, "highest_power_factor_over_relaxation_time_1e10_W_per_m_K2_s": {"300 K": 7.4, "600 K": 12, "900 K": 13}, "doping_at_that_power_factor_per_cm3": {"300 K": 1e+20, "600 K": 2e+20, "900 K": 3e+20}, "seebeck_coefficient_at_that_power_factor_microvolt_per_K": {"300 K": -153, "600 K": -182, "900 K": -189}, "gap_of_these_bands_eV": 3.4}, "structure": {"cell": {"a": 15.097, "b": 7.027, "c": 11.242, "beta": 122.27}, "sites": [["Bi", "8f", 0.0461, 0.2442, 0.4911], ["Bi", "8f", 0.1431, 0.1114, 0.8463], ["Ge", "8f", 0.1825, 0.4088, 0.3141], ["O", "8f", 0.0239, 0.086, 0.9079], ["O", "8f", 0.0883, 0.5072, 0.1515], ["O", "8f", 0.1263, 0.2017, 0.3339], ["O", "8f", 0.1982, 0.1339, 0.6727], ["O", "8f", 0.2046, 0.4357, 0.9504]], "relaxed_in": "r²SCAN", "starting_structure": "a calculated one from the Alexandria database"}, "ground_state": {"method": "r²SCAN", "program": "dft", "energy_above_hull_meV_per_atom": 51, "magnetic_order": "none"}, "notes_on_the_results": {"notes": ["The bands are r²SCAN's, corrected by a fit to HSE06's own levels at 36 k-points. Near the edges the fit misses a point that is left out of it by about 4 meV, on average.", "The bands have a gap of 3.40 eV, against a gap of 2.71 eV in r²SCAN with spin–orbit coupling.", "Within 0.3 eV of their bottom, the conduction bands have minima at the zone-boundary point k = (0.5, 0.5, −0.5) (2 valleys) and at a point near k = (0, 0.5, 0.5) (2 valleys, 0.25 eV higher). Here k is in the reciprocal axes of the conventional cell. Valleys with a barrier of under 15 meV between them count as one. Where two bands cross, the interpolation can make the crossing look like a valley.", "The sums count the calculated bands' states within 1.2 eV of the band edges, with BoltzTraP2's limit on the Fermi function's argument (fd._FD_XMAX) set to 60. For the second set, our script finds the mean squared velocity at each energy in bins of 0.005 meV, on up to eight randomly shifted k-meshes.", "BoltzTraP2 interpolated the bands from 1,043 k-points that symmetry leaves distinct, and misses further points near the edges by about 1 meV. The crystal's lattice planes lie up to 9.5 Å apart, so each k-point near a band edge was put on a line of 16 across the zone, at right angles to those planes. As a check, the sums were repeated with lines of half as many, and with a Fourier series that is smoother from one line to the next, each time with other random shifts. That changes the given tables of Seebeck coefficients and conductivities by 2% or less, with a coefficient's size taken as at least 86 μV/K and at most 500.", "The remaining notes are on the crystal's structure and ground state.", "Another structure of this formula, one from the Materials Project in space group Cmc2_1, lies 43 meV per atom below the crystal.", "The ground state's band edges weren't searched for again with spin–orbit coupling, so its gap with that may be too wide.", "Without spin–orbit coupling, a wide gap in r²SCAN of an oxide of Bi is typically within about 10% of the measured edge of absorption."]}, "run_times": {"this_property": ["r²SCAN+SOC single point with band energies, 5 runs (32 atoms, 24 k-points): from 31 s (bands at 31 k-points) to 2.6 min (bands at 34 k-points) on 16 vCPUs, summing to 5.2 min.", "Gaussian-process model of a hybrid's correction to the bands, 3 runs: 1 s each on 4 vCPUs (AMD EPYC), summing to 3 s.", "HSE06+SOC single point with band energies, 5 runs (32 atoms, 12 k-points, bands at 6 k-points, light settings): 3.5 to 4.7 min each on 32 vCPUs (Intel Xeon), summing to 20 min.", "r²SCAN+SOC single point with band energies, 18 runs (32 atoms, 24 k-points): from 71 s to 7.8 min (both of those: bands at 54 k-points) on 16 vCPUs (Intel Xeon), summing to 64 min.", "BoltzTraP2, band interpolation and Boltzmann transport, 3 runs (32 atoms, 14 bands): from 13 s to 16 s (both of those: 1,043 irreducible k-points) on 4 vCPUs (AMD EPYC), summing to 44 s.", "BoltzTraP2, band interpolation and search for valleys (32 atoms, 14 bands, 82 irreducible k-points): 1 s on 4 vCPUs (AMD EPYC).", "Together these used 29 vCPU-hours."]}}